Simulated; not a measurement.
{"formula": "Cu2NpBr6", "space_group": "P2_1/c", "property": "effective masses", "method": {"name": "r²SCAN+rVV10 without spin–orbit coupling or phonons, as the bare bands' conductivity masses, averaged over each edge's carriers at 300 K", "program": "The DFT code and BoltzTraP2 26.3.1"}, "notes": ["A carrier's mass is the harmonic mean over directions.", "The distance to the next band is the least at one k-point, among the states within 0.1 eV of the edge.", "The moments are held in their order, which a real crystal may have lost at 300 K. Another order, even of nearly the same energy, can halve or double a heavy mass.", "Values are capped at 50 mₑ. A heavier mass is only rough, and the interpolation's noise can make it far too light.", "In reality an actinide's 5f bands are much changed by spin–orbit coupling and by correlation, which are left out, so the figures for any edge that is made of them are only a rough guide.", "The remaining notes are on the crystal's structure and ground state.", "r²SCAN binds monovalent Cu in halides too weakly against divalent Cu and the metal, by 0.3 to 0.5 eV for each Cu atom in our tests against measurement. So it makes the real CuCl, CuBr and CuI unstable, and halides with less Cu too stable.", "A partly filled 5f shell has several states in r²SCAN, and a calculation can end in one that is up to 0.1 eV per atom above the lowest, with another gap and another ranking of the magnetic orders.", "The ground state's moments on neptunium are the spins alone, without the orbital moments that spin–orbit coupling brings. The real moments on neptunium, and their order, may be quite different, or they may vanish.", "r²SCAN puts the filled 5f levels of neptunium too high and the empty ones too low, so the real gap may be much wider than r²SCAN's, as it was by 1.5 to 2 eV in our tests of three dioxides.", "r²SCAN+rVV10 can choose the wrong magnetic order, or give one to a crystal that really has none."], "caution": "Some of these results are doubtful; see the notes after them.", "structure": {"cell": {"a": 6.521, "b": 6.738, "c": 13.401, "beta": 117.89}, "sites": [["Cu", "4e", 0.5446, 0.0972, 0.1004], ["Np", "2a", 0, 0, 0], ["Br", "4e", 0.063, 0.6808, 0.3282], ["Br", "4e", 0.2525, 0.172, 0.4949], ["Br", "4e", 0.4084, 0.6757, 0.6625]], "relaxed_in": "r²SCAN+rVV10", "starting_structure": "a calculated one from the Alexandria database"}, "values": {"electron_mass_mₑ": 47, "electron_masses_by_direction_mₑ": {"along b": 16, "at 28° from the normal to the bc plane": "over 50", "at 9° from [10−1]": "over 50"}, "electron_density_of_states_mass_mₑ": 17, "effective_density_of_conduction_states_at_300_K_per_cm3": 1.8e+21, "distance_to_the_next_conduction_band_of_its_spin_eV": 0.0, "hole_mass_mₑ": 12, "hole_masses_by_direction_mₑ": {"along b": 6.7, "at 6° from the normal to the bc plane": 17, "at 6° from c": 21}, "hole_density_of_states_mass_mₑ": 12, "effective_density_of_valence_states_at_300_K_per_cm3": 1.1e+21, "distance_to_the_next_valence_band_of_its_spin_eV": 0.0}, "ground_state": {"method": "r²SCAN+rVV10", "program": "dft", "energy_above_hull_meV_per_atom": 17, "magnetic_order": "antiferromagnetic", "kind_of_order_is_decided_in_this_method": false}, "notes_on_the_results": {"notes": ["Electrons: 16.4 mₑ along b, 360 at 28° from the normal to the bc plane and 2500 at 9° from [10−1], with a harmonic mean of 46.8. Their density-of-states mass, with all bands and valleys, is 17.5 mₑ. Two bands of one spin meet at the edge, to within 5 meV.", "The gap of these bands, 1.08 eV, is well under HSE06's, 2.31, so their edges may be other states than the real ones, or have other shapes.", "The magnetic cell is twice as large as the crystal's primitive cell. That folds the bands, so the next band can be the same one, brought from another wavevector.", "The remaining notes are on the crystal's structure and ground state.", "The crystal's relaxation moved far from the starting structure.", "The magnetic order is undecided, since the lowest states are too close to rank with confidence.", "The gap depends on the order: in r²SCAN+rVV10 and on the same k-points, another state, with a net moment of 3.0 μB per formula unit, has a gap that is 0.09 eV narrower."], "on_the_method": {"known_error": "We have no test on magnets or on bands as narrow as its electrons' and holes', whose masses depend strongly on the functional, and whose real carriers often hop as small polarons."}}, "run_times": {"this_property": ["r²SCAN+rVV10 single point with band energies, 8 runs (36 atoms, 48 k-points, spin-polarised): from 2.5 min (bands at 1 k-point) to 15 min (bands at 160 k-points) on 16 vCPUs, summing to 79 min.", "BoltzTraP2, band interpolation and Boltzmann transport (36 atoms, 48 bands, 183 irreducible k-points): 8 s on 4 vCPUs (AMD EPYC).", "Together these used 21 vCPU-hours."]}}